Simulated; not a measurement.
{"formula": "Sr4Hf3O10", "space_group": "Cmce", "property": "band gap under pressure", "method": {"name": "r²SCAN, from cells of slightly less and more volume with the shape and atoms relaxed, at 0 K", "program": "dft", "known_error": "In our tests of r²SCAN on nine mostly stiff crystals without moments, the gap's dE/d ln V was on average 1.0 eV from the measured one and its dE/dP 7 meV per GPa, though a soft crystal's error per GPa can be many times that."}, "notes": ["The slopes leave out spin–orbit coupling, which can change them.", "The remaining notes are on the crystal's structure and ground state.", "The gap in r²SCAN is typically 20 to 30% too narrow, by our tests."], "caution": "Some of these results are doubtful; see the notes after them.", "structure": {"cell": {"a": 29.566, "b": 5.734, "c": 5.734}, "sites": [["Sr", "8d", 0.2943, 0, 0], ["Sr", "8d", 0.4303, 0, 0], ["Hf", "4a", 0, 0, 0], ["Hf", "8d", 0.141, 0, 0], ["O", "8d", 0.0702, 0, 0], ["O", "8d", 0.2114, 0, 0], ["O", "8f", 0, 0.195, 0.305], ["O", "16g", 0.1399, 0.2, 0.7]], "relaxed_in": "r²SCAN", "starting_structure": "a calculated one from the Alexandria database"}, "values": {"gap_slope_with_pressure_meV_per_GPa": null, "gap_slope_with_log_volume_eV": null, "least_direct_gap_slope_with_log_volume_eV": null, "hydrostatic_bulk_modulus_GPa": 146}, "ground_state": {"method": "r²SCAN", "program": "dft", "energy_above_hull_meV_per_atom": 10, "band_gap_eV": 4.81, "band_gap_with_spin_orbit_eV": 4.73, "magnetic_order": "none"}, "notes_on_the_results": {"notes": ["With 2% less and more volume (steps of 0.02 in ln V), and the shape and atoms relaxed, the pressure changes by +3.04 and −2.80 GPa, which is a bulk modulus of 146 GPa. Each 1% of volume changes a by 0.24%, b by 0.38% and c by 0.38%.", "The r²SCAN gap changes by +30 meV when squeezed and by −45 meV when stretched. Those make no single slope. The squeezed side alone gives a dE/d ln V of −1.49 eV and the stretched side −2.25, and neither counts as a result.", "The least direct gap changes by +11 meV when squeezed and by −37 meV when stretched. Those make no single slope. The squeezed side alone gives a dE/d ln V of −0.54 eV and the stretched side −1.85, and neither counts as a result.", "Its elastic constants didn't settle whether the structure is mechanically stable, and these results are for it with its symmetry kept.", "The remaining notes are on the crystal's structure and ground state.", "Learned potentials relaxed some other structures of this formula and put them higher, and DFT didn't calculate them, so one may still be lower."]}, "run_times": {"this_property": ["r²SCAN relaxation in a fixed cell, 6 runs (34 atoms, 80 k-points): from 27 s (2 steps) to 53 s (6 steps) on 16 vCPUs (AMD EPYC), summing to 3.9 min.", "r²SCAN single point with band energies, 3 runs (34 atoms, 20 k-points, bands at 34 k-points): 19 to 20 s each on 16 vCPUs (AMD EPYC), summing to 58 s.", "Together these used 78 vCPU-minutes."]}}